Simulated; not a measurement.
{"formula": "Ca2Rh2Ga3", "space_group": "C2/m", "property": "optical response and colour of a metal", "method": {"name": "r²SCAN", "program": "dft", "known_error": "In our tests on 21 metals, its reflectance near 633 nm missed the measured one by 4 percentage points in the median, but by 19 to 28 in copper, TiN and AuAl₂, and in an earlier test by 38 in VN."}, "notes": ["The spectrum is that of independent particles, without local fields or spin–orbit coupling. The free electrons' damping isn't calculated, but taken as 0.1 eV. The transitions between bands are smeared by 0.1 eV, and their lifetimes, which would smooth peaks and dips, are left out.", "A reflectance is a flat surface's at normal incidence, and the colour is that of its mirror reflection in daylight. They and ε are means over polarisations. The film is free-standing and has that mean ε, and the sunlight is AM1.5G. The sphere is far smaller than the wavelength, and a value for a range is a mean over photon energy.", "The lowest plasmon is taken as the first energy at which ε₁ rises through zero with an ε₂ under 2, or under 5 if that zero is sharp. The strongest peak of energy loss can lie far higher. Over 8 eV ε₁ often grazes zero, so the plasmon can be many eV wide, and another zero could have counted. Its energy hasn't been tested against measurement."], "values": {"unscreened_plasma_energy_of_free_electrons_eV": 3.67, "least_unscreened_plasma_energy_over_polarisations_eV": 2.91, "polarisation_of_plasmon_and_onset": "in the direction in which the crystal conducts best", "lowest_plasmon_eV": 13.81, "interband_onset_eV": null, "reflectance_percent": {"450 nm": 44, "550 nm": 45, "633 nm": 50, "650 nm": 51}, "permittivity_at_633_nm": {"ε1": -2.1, "ε2": 12}, "interband_ε2": {"0.5 eV": 65, "0.75 eV": 44, "1 eV": 31, "1.25 eV": 28, "1.5 eV": 18, "2 eV": 11, "3 eV": 13, "5 eV": 5.4}, "plasmonic_quality_−ε1/ε2_at_633_nm": 0.18, "colour_CIELAB": {"L*": 74, "a*": 3, "b*": 2, "C*": 4}, "sunlight_absorbed_by_an_opaque_piece_percent": 44, "daylight_through_a_10_nm_film_percent": 37, "width_of_hyperbolic_range_eV": 0.0, "absorption_of_a_small_sphere_in_water_um2_per_um3": {"400 to 700 nm": 19, "700 to 1350 nm": 6.8}, "mean_interband_ε2_from_800_to_2500_nm": 35}, "structure": {"cell": {"a": 10.449, "b": 3.945, "c": 7.321, "beta": 115.77}, "sites": [["Ca", "4i", 0.359, 0, 0.2327], ["Rh", "4i", 0.3732, 0, 0.7938], ["Ga", "2a", 0, 0, 0], ["Ga", "4i", 0.149, 0, 0.4455]], "relaxed_in": "r²SCAN", "starting_structure": "a calculated one from the Open Quantum Materials Database"}, "ground_state": {"method": "r²SCAN", "program": "dft", "energy_above_hull_meV_per_atom": 16, "magnetic_order": "none"}, "notes_on_the_results": {"notes": ["The free electrons' plasma energy is 3.67 eV (4.5 along b, 3.5 nearly perpendicular to the ab plane and 2.9 at 4° from a). The plasmon is given for light polarised in the direction in which the crystal conducts best. With the transitions between bands, the lowest plasmon lies at 13.81 eV, where that polarisation's ε₁ rises through zero and ε₂, with the free electrons' part, is 0.72.", "For light polarised in the direction in which the crystal conducts best, the ε₂ of the transitions between bands is already over 1 at 0.3 eV, the lowest energy that is looked at, so no onset is given. A clear window, in which it stays under 1 just above the plasmon, is looked for only where the plasmon lies under 5 eV.", "At 633 nm, by axis, ε is −11 + 13i along b, −0.60 + 9.8i at 3° from a and 5.0 + 12i nearly perpendicular to the ab plane. Depending on the polarisation, the reflectance runs from 41 to 67%, a contrast of 27 points by the unrounded values.", "The absorption of a small sphere of it in water has no strong, clear peak between 0.5 and 5 eV, but rises to 80 μm² per μm³ by 5 eV. The sphere's plasmon needs ε₁ near −3.5 and a small ε₂.", "From 1.60 eV to 5.93 eV, ε₁ is negative for one polarisation and positive for another, and that is the widest of several such stretches. But to count as hyperbolic it has to be larger in size than ε₂ in both, and no such range is 0.05 eV wide. Within that stretch it comes nearest at 2.24 eV, where ε is −5.9 + 11i along b and 5.2 + 13i at 11° from c."]}, "run_times": {"this_property": ["r²SCAN single point with independent-particle optics (7 atoms, 450 k-points, 108 bands, k·p interpolation between the k-points): 2.0 min on 4 vCPUs (AMD EPYC)."]}}